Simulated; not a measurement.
{"formula": "HfZrNi", "space_group": "Cm", "property": "Bader charges", "method": {"name": "r²SCAN, with Bader's analysis of the density", "program": "our DFT code", "known_error": "In our tests on over 100 crystals, our DFT code's and VASP's mean charges of an element differed by 0.01 e in the median, and by about 0.3 e at most, in perchlorates, where our DFT code's match a calculation with all the electrons."}, "notes": ["Sites are numbered by element in the order of the structure's list, and are given only where an element's atoms differ by 0.05 e or more.", "A Bader charge is not an oxidation state: in a salt it's usually smaller, and in an alloy it also counts how the atoms share the space.", "Our own script averages the atoms' charges, and gives any maximum of the density on a bond between two like atoms of a non-metal or metalloid to those atoms.", "Electrons between the atoms, as in an electride, count as an atom's unless the density has a maximum there.", "The values leave out spin–orbit coupling."], "structure": {"cell": {"a": 10.546, "b": 3.23, "c": 7.842, "beta": 123.94}, "sites": [["Hf", "2a", 0, 0, 0], ["Hf", "2a", 0.4172, 0, 0.2846], ["Zr", "2a", 0.1554, 0, 0.7139], ["Zr", "2a", 0.7397, 0, 0.4229], ["Ni", "2a", 0.4425, 0, 0.7002], ["Ni", "2a", 0.7133, 0, 0.0155]], "relaxed_in": "r²SCAN", "starting_structure": "a calculated one from the Alexandria database"}, "values": {"mean_charges_e": {"Hf": 0.73, "Zr": 0.92, "Ni": -1.65}, "charges_of_unlike_sites_e": {"Hf1": 1.09, "Hf2": 0.37, "Zr1": 1.18, "Zr2": 0.66}, "mean_basin_volumes_Å3": {"Hf": 18.8, "Zr": 17.6, "Ni": 19.0}}, "ground_state": {"method": "r²SCAN", "program": "our DFT code", "energy_above_hull_meV_per_atom": 40, "magnetic_order": "none"}, "notes_on_the_results": {"notes": ["The remaining notes are on the crystal's structure and ground state.", "Another structure of this formula, one from Alexandria in space group Fmmm, lies 21 meV per atom below the crystal."]}, "run_times": {"this_property": ["Our DFT code, r²SCAN single point with Bader charges (6 atoms, 882 k-points): 2.8 min on 4 vCPUs (Intel Xeon)."]}}